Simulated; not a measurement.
{"formula": "Sc2Mg2Cu3", "space_group": "R-3m", "property": "Bader charges", "method": {"name": "r²SCAN, with Bader's analysis of the density", "program": "our DFT code", "known_error": "In our tests on over 100 crystals, our DFT code's and VASP's mean charges of an element differed by 0.01 e in the median, and by about 0.3 e at most, in perchlorates, where our DFT code's match a calculation with all the electrons."}, "notes": ["Sites are numbered by element in the order of the structure's list, and are given only where an element's atoms differ by 0.05 e or more.", "A Bader charge is not an oxidation state: in a salt it's usually smaller, and in an alloy it also counts how the atoms share the space.", "Our own script averages the atoms' charges, and gives any maximum of the density on a bond between two like atoms of a non-metal or metalloid to those atoms.", "Electrons between the atoms, as in an electride, count as an atom's unless the density has a maximum there."], "values": {"mean_charges_e": {"Sc": 1.48, "Mg": 1.38, "Cu": -1.91}, "charges_of_unlike_sites_e": {"Cu1": -1.27, "Cu2": -2.22}, "mean_basin_volumes_Å3": {"Sc": 12.2, "Mg": 8.1, "Cu": 27.8}}, "structure": {"cell": {"a": 4.581, "c": 20.458}, "sites": [["Sc", "6c", 0, 0, 0.387], ["Mg", "6c", 0, 0, 0.1317], ["Cu", "3a", 0, 0, 0], ["Cu", "6c", 0, 0, 0.2587]], "relaxed_in": "r²SCAN", "starting_structure": "a calculated one from the Alexandria database"}, "ground_state": {"method": "r²SCAN", "program": "our DFT code", "energy_above_hull_meV_per_atom": 65, "magnetic_order": "none"}, "run_times": {"this_property": ["Our DFT code, r²SCAN single point with Bader charges (7 atoms, 864 k-points): 21 s on 4 vCPUs (AMD EPYC)."]}}